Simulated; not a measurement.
{"series": "The Σ41 (540)[001] symmetric tilt boundary in bcc crystals", "what_changes": "the crystal", "about": "These values are gathered from the members' own records, and the series may have further members that aren't given here. A pair of members is compared in the methods that have both. The methods disagree on it if two put it in opposite orders, each by more than any stated margin, and it's otherwise too close to tell if one is within that margin. Signs are counted likewise. A percentage is null where the mean size is within the margin. Agreement between methods doesn't show that they're right.", "quantities": [{"quantity": "the boundary's energy, in J/m²", "methods_and_checks": ["DFT at 0 K in the DFT code, on the lowest form that a search with potentials found, but for any that was set aside. r²SCAN relaxed it, and PBEsol and RPBE are single points, scaled to their own bulk volumes. The parted faces keep the boundary's repeat, with no larger reconstruction, and may keep part of the boundary. This sort missed its lab check, of clean boundaries in metals. The median of three of our higher-energy boundaries stood for a polycrystal. The energies were measured hot, and ours are at 0 K. Works of separation are unchecked."], "members": [{"member": "Mo", "r²SCAN": 1.458, "PBEsol": 1.42, "RPBE": 1.313}, {"member": "W", "r²SCAN": 1.947, "PBEsol": 1.854, "RPBE": 1.745}], "agreement": {"margin": 0.02, "all methods": {"on_each_member's_sign": {"agree": 2, "disagree": 0}, "on_each_pair's_order": {"agree": 1, "disagree": 0}}, "PBEsol against r²SCAN": {"on_each_member's_sign": {"agree": 2, "disagree": 0}, "on_each_pair's_order": {"agree": 1, "disagree": 0}, "mean_difference": -0.0655, "mean_absolute_difference_as_percent_of_the_mean_size": 3.8, "mean_absolute_difference_in_changes_between_members_as_percent_of_their_mean_size": 11.2}, "RPBE against r²SCAN": {"on_each_member's_sign": {"agree": 2, "disagree": 0}, "on_each_pair's_order": {"agree": 1, "disagree": 0}, "mean_difference": -0.173, "mean_absolute_difference_as_percent_of_the_mean_size": 10.2, "mean_absolute_difference_in_changes_between_members_as_percent_of_their_mean_size": 11.7}}}, {"quantity": "the work of separation, in J/m²", "methods_and_checks": ["DFT at 0 K in the DFT code, on the lowest form that a search with potentials found, but for any that was set aside. r²SCAN relaxed it, and PBEsol and RPBE are single points, scaled to their own bulk volumes. The parted faces keep the boundary's repeat, with no larger reconstruction, and may keep part of the boundary. This sort missed its lab check, of clean boundaries in metals. The median of three of our higher-energy boundaries stood for a polycrystal. The energies were measured hot, and ours are at 0 K. Works of separation are unchecked."], "members": [{"member": "Mo", "r²SCAN": 4.93, "PBEsol": 5.17, "RPBE": 4.26}, {"member": "W", "r²SCAN": 5.58, "PBEsol": 5.73, "RPBE": 4.85}], "agreement": {"margin": 0.04, "all methods": {"on_each_member's_sign": {"agree": 2, "disagree": 0}, "on_each_pair's_order": {"agree": 1, "disagree": 0}}, "PBEsol against r²SCAN": {"on_each_member's_sign": {"agree": 2, "disagree": 0}, "on_each_pair's_order": {"agree": 1, "disagree": 0}, "mean_difference": 0.195, "mean_absolute_difference_as_percent_of_the_mean_size": 3.7, "mean_absolute_difference_in_changes_between_members_as_percent_of_their_mean_size": 13.8}, "RPBE against r²SCAN": {"on_each_member's_sign": {"agree": 2, "disagree": 0}, "on_each_pair's_order": {"agree": 1, "disagree": 0}, "mean_difference": -0.7, "mean_absolute_difference_as_percent_of_the_mean_size": 13.3, "mean_absolute_difference_in_changes_between_members_as_percent_of_their_mean_size": 9.2}}}, {"quantity": "the excess volume, in Å³/Å²", "methods_and_checks": ["DFT at 0 K in the DFT code, on the lowest form that a search with potentials found, but for any that was set aside. r²SCAN relaxed it, and PBEsol and RPBE are single points, scaled to their own bulk volumes. The parted faces keep the boundary's repeat, with no larger reconstruction, and may keep part of the boundary. This sort missed its lab check, of clean boundaries in metals. The median of three of our higher-energy boundaries stood for a polycrystal. The energies were measured hot, and ours are at 0 K. Works of separation are unchecked."], "members": [{"member": "Mo", "r²SCAN": 0.13}, {"member": "W", "r²SCAN": 0.15}]}]}